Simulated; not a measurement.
{"formula": "Na2IrO3", "space_group": "C2/m", "property": "the optical frequencies, with the atoms that move in each", "method": {"name": "lattice dynamics at Γ, starting from the crystal as relaxed in revPBE+D3", "program": "our DFT code", "run_in": "revPBE+D3", "as_run": ["Our DFT code calculated the vibrations at Γ by perturbation theory in revPBE+D3, for the relaxed crystal, in its magnetic order."], "in_general": "The harmonic frequencies at the zone centre of the primitive cell are calculated in the ground state's own method and magnetic order, for a metal or an insulator. They leave out the longitudinal shift, anharmonicity and the rest of the zone, so they can't show that a crystal is stable. Against 15 or more crystals' measurements, r²SCAN's and HSE06's highest frequency was typically 2 or 3% off, more if soft. Our DFT code gives the force constants, or VASP the forces on displaced atoms, from which our own scripts take them. The scripts impose the crystal's symmetry and the acoustic sum rule, and find the modes.", "caveats": ["The ground state's runs didn't search the filling of the open d or f shell, so a state of lower energy, perhaps with a gap, may have been missed."]}, "notes": ["Our DFT code calculated the vibrations at Γ by perturbation theory in revPBE+D3, for the relaxed crystal, in its magnetic order."], "structure": {"cell": {"a": 5.479, "b": 9.451, "c": 5.537, "beta": 109.57}, "sites": [["Na", "2a", 0, 0, 0], ["Na", "2d", 0, 0.5, 0.5], ["Na", "4g", 0, 0.3415, 0], ["Ir", "4h", 0, 0.167, 0.5], ["O", "4i", 0.2058, 0, 0.71], ["O", "8j", 0.2459, 0.184, 0.2924]], "relaxed_in": "revPBE+D3", "starting_structure": "a calculated one from the Materials Project"}, "values": {"lowest_optical_vibration_at_Γ_in_cm⁻¹": 131, "highest_vibration_at_Γ_without_the_longitudinal_shift_in_cm⁻¹": 538}, "notes_on_the_results": {"notes": ["Optical vibrations at Γ in cm⁻¹, each with the element that has the largest share of its kinetic energy: 131 (87% Na), 155 (89% Ir), 156 (75% Na), 161 (86% Na), 180 (93% Na), 185 (88% Ir), 191 (78% Ir), 199 (86% Na), 215 (88% Na), 221 (66% Na), 234 (68% Na), 251 (87% Na), 267 (87% Na), 271 (95% Na), 287 (89% Na), 365 (96% O), 367 (85% O), 374 (68% O), 386 (92% O), 390 (94% O), 399 (96% O), 412 (77% O), 418 (94% O), 423 (94% O), 428 (67% O), 449 (94% O), 470 (99% O), 473 (98% O), 474 (99% O), 478 (81% O), 505 (92% O), 506 (91% O), 538 (100% O).", "Each element's frequency in cm⁻¹, if one of its atoms moved in every primitive cell, all in step, with the other atoms held, as a root mean square over sites and directions: Na 240, Ir 202 and O 423. The root mean square of all the frequencies at Γ, with the three acoustic ones as zero, is 339 cm⁻¹."]}, "run_times": {"this_calculation": ["Our DFT code, revPBE+D3 DFPT Γ-point phonons with their ground state (12 atoms, 9×9×9 k-mesh, spin-polarised): 19 min on 16 vCPUs (AMD EPYC)."]}}